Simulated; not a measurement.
{"kind": "the pinning of a ferroelectric domain wall by a point defect", "material": "HfO₂", "phase": "the polar orthorhombic phase (Pca2₁), with its long axis a, its polar and spacer layers of oxygen stacked along b, and its polar axis c. Its non-polar parent is taken as the cubic fluorite", "condition": "on its own relaxed lattice", "wall": "180° wall on (100), with the tetragonal pattern reversed and the polar layers in register", "domains": "B is A under the operation (a,b,−c) about a cation's site of the cubic fluorite. The tetragonal pattern is the oxygen columns' alternating shift along a.", "route": "As the wall moves, the threefold oxygens pass through the cations' plane, into the next tetrahedron along c.", "defect": "a proton bound to O, with a charge of +1", "site": "at (0.25, 0.75, 0.25) of the non-polar parent's cell. The oxygen's site has 3 cation neighbours in A and 3 in B", "method": "Plane-wave PAW DFT at 0 K, with no applied field and no zero-point energy, in our DFT code, whose builds are named with the runs below. The main method is r²SCAN+rVV10, on whose forces the structures were relaxed. The periodic cell has 192 sites and two walls, and is 42 Å long. Its vectors are held at the clean cell's, midway through a step. The defect repeats every 7.1 Å along the wall, one to 51 Å², and every energy is for that area. A uniform background balances its charge, with no correction. Its images make a charged sheet, whose field can attract a wall that is more polarisable than a domain. One wall was put at 6 places, 2.6 Å apart. At each, the defect began on its own site, wherever the switching had carried that, and its diffusion wasn't searched. Deep in a domain the defect lies 11.8 Å or more from either wall. Each time DFT relaxed it, the learned potential PET-MAD then relaxed 11 shaken copies, and DFT tried the lowest other forms that it found, and those from the wall's other places, if any. PET-MAD also relaxed up to 12 starts each time with one nearby oxygen moved by about 1 Å. DFT tried up to three low forms from those, and any like forms from the other places, short of a hop, which lowered none of the structures. Switching carries the defect along, and a wall that leaves it behind wasn't calculated. A wall's stated distance leaves out any slide or lean of under a fifth of a step. At its lowest place, the host's moves and any empty site count from a clean cell whose wall lies only about there, which can shift them by 0.1 Å or more. A climbing elastic band joins each place to the next. It began on the clean wall's path, and on another too where PET-MAD found a lower one from other orders of the moving rows. The values in r²SCAN, PBEsol, LDA and HSE06 are single points on the main method's structures, stretched to each one's own lattice, which tend to agree better than separate relaxations would. Our DFT code's energies are on a shifted 2×2×1 k-mesh, at a cutoff of 540 eV (510 in HSE06). Its search for lower electronic states was on for each of those points, which were closed shells, without spin.", "numerical_checks": "For 55 cases in AlN, GaN and ZnO, a cell of 1.5 or 2 times the area, with longer columns, changed 54 bindings by 0.012 eV on average (7% of their mean size, and 0.15 eV at most, though some under 0.04 eV rose by half or more), and one by 0.22 eV, or 46% (GaN's N vacancy with a charge of +3, which took another form in the wider cell). But the barrier through the defect, less the clean wall's, fell in 46 of the 47 that have one, on average by about 100% of its mean size, and in nine enough to change its sign. For three defects in PbTiO₃, at 2.25 times the area, those two changes were 27% and 87%. For six at HfO₂'s Pbca wall, at twice the area, they were 7% and 104%, and for a charged vacancy the second changed sign. At another of HfO₂'s (010) walls three bindings fell by 8 to 38%, most for a charged vacancy that had held the wall partway through a step. So barriers, and such bindings, hold only for the cell that is named. Other walls of fluorites, and the niobates, hadn't been compared so. In 16 cases VASP's bindings on the same structures differed by 4% on average. Three times as many shaken copies changed none of 15 defects in AlN, HfO₂ and PbTiO₃ by over 1 meV, but shakes can miss a lower form altogether. Only fluorites can have had such starts, and the method says if they did. ", "series": ["The 180° wall on (100), with the tetragonal pattern reversed and the polar layers in register, moving so that the threefold oxygens pass through the cations' plane, into the next tetrahedron along c, in HfO₂, on its own relaxed lattice, with a defect at (0.25, 0.75, 0.25) of the non-polar parent's cell, in a supercell of 192 sites, changing the defect", "The 180° wall on (100), with the tetragonal pattern reversed and the polar layers in register, moving so that the threefold oxygens pass through the cations' plane, into the next tetrahedron along c, with a proton bound to O, with a charge of +1, at (0.25, 0.75, 0.25) of the non-polar parent's cell, in a supercell of 192 sites, changing the crystal"], "lab_check": "No measured wall energy, barrier or binding energy was found for HfO₂ or ZrO₂, so these values are unchecked. Of the first twelve 180° walls calculated in Hf₀.₅Zr₀.₅O₂, the main method's lowest is the one that is locally Pbca, which is the one that has been imaged (PMC8814215). That is a weak test, since earlier calculations agree. A preprint's line scans find more La at two of HfO₂'s walls than in the domains (arXiv:2603.15041), and our mark, set beforehand, was that La paired with a vacancy binds by over 0.05 eV at more than half of the walls. It does so at four of the six that were calculated, one of them by only 0.07 eV, and the other two give no binding, since the vacancy hops. That too is weak, as it tests only a sign, and our rule for telling a hop was settled after those runs.", "frame": "The wall lies in the xy plane, with the domain A above it and B below, and a step moves it upwards, so that B grows. From the non-polar parent, A's cations are shifted against its anions towards +x, and B's towards −x, and at a 90° wall both towards +z as well. A row is a line of atoms along x.", "meanings": "The binding energy is how far the lowest of the wall's places lies below the defect deep in the domain that it prefers. It's about zero or negative for a defect that repels the wall. It's counted from the named site, and another may be far lower even in a domain. The highest climb is the largest rise from any place to a later one as the wall passes, where steps beyond those calculated are taken to have the clean barrier.", "binding_energy_eV": {"r²SCAN+rVV10": 0.348, "r²SCAN": 0.358, "PBEsol": 0.337, "LDA": 0.346, "HSE06": 0.376}, "energy_deep_in_B_less_that_deep_in_A_eV": {"r²SCAN+rVV10": 0.001, "r²SCAN": 0.003, "PBEsol": 0.002, "LDA": 0.001, "HSE06": 0.005}, "clean_wall's_barrier_eV": {"r²SCAN+rVV10": 0.097, "r²SCAN": 0.09, "PBEsol": 0.103, "LDA": 0.124, "HSE06": 0.097}, "barrier_of_the_step_through_the_defect_upwards_and_downwards_eV": {"r²SCAN+rVV10": [0.222, 0.005], "r²SCAN": [0.219, 0.003], "PBEsol": [0.204, 0.007], "LDA": [0.219, 0.013], "HSE06": [0.234, 0.006]}, "highest_climb_to_pass_the_defect_upwards_and_downwards_eV": {"r²SCAN+rVV10": [0.461, 0.452], "r²SCAN": [0.462, 0.456], "PBEsol": [0.457, 0.447], "LDA": [0.489, 0.474], "HSE06": [0.489, 0.484]}, "agreement": "The methods agree on the sign of the defect's binding energy to the wall, and span 10% of the largest value. The methods include one that is about zero for the barrier of the step through the defect, as the mean of its two directions, less the clean wall's, and span 135% of the largest value. The methods agree on the sign of the highest climb to pass the defect, in the harder direction, less the clean wall's barrier, and span 10% of the largest value.", "as_the_wall_passes": {"states": ["defect deep in A", "wall 5.2 Å below the proton's anion", "top of band 1", "wall 2.6 Å below the proton's anion", "top of band 2", "wall 0.0 Å above the proton's anion", "top of band 3", "wall 2.6 Å above the proton's anion", "top of band 4", "wall 5.2 Å above the proton's anion", "top of band 5", "wall 7.8 Å above the proton's anion", "defect deep in B"], "energies_eV": {"r²SCAN+rVV10": [0.0, -0.015, 0.103, -0.05, 0.033, -0.348, -0.126, -0.132, 0.067, 0.022, 0.113, 0.001, 0.001], "r²SCAN": [0.0, -0.014, 0.098, -0.051, 0.02, -0.358, -0.139, -0.142, 0.056, 0.018, 0.104, 0.001, 0.003], "PBEsol": [0.0, -0.015, 0.11, -0.05, 0.038, -0.337, -0.133, -0.141, 0.071, 0.024, 0.12, 0.002, 0.002], "LDA": [0.0, -0.016, 0.128, -0.053, 0.058, -0.346, -0.127, -0.14, 0.091, 0.029, 0.143, 0.003, 0.001], "HSE06": [0.0, -0.015, 0.108, -0.053, 0.024, -0.376, -0.142, -0.148, 0.061, 0.018, 0.113, 0.002, 0.005]}}, "in_r²SCAN+rVV10": {"clean_wall_energy_mJ_per_m2": 268, "single_domain": {"lattice_Å": {"a": 5.231, "b": 5.018, "c": 5.043}, "change_of_polarisation_as_the_wall_passes_by_Berry_phases_µC_per_cm2": 136.1}, "deep_in_A": {"a proton bound to O": {"distances_to_the_nearest_counter_ions_Å": [0.97, 1.95], "Bader_charge": 0.58}, "furthest_move_of_a_host_atom": "Hf, by 0.15 Å"}, "deep_in_B": {"a proton bound to O": {"distances_to_the_nearest_counter_ions_Å": [0.97, 1.95], "Bader_charge": 0.57}, "furthest_move_of_a_host_atom": "Hf, by 0.16 Å"}, "at_the_lowest_of_the_wall's_places": {"a proton bound to O": {"distances_to_the_nearest_counter_ions_Å": [0.97, 2.07], "Bader_charge": 0.57}, "furthest_move_of_a_host_atom": "Hf, by 0.15 Å"}}, "from_the_last_filled_level_to_the_first_empty_one_on_the_k-mesh_deep_in_A_deep_in_B_and_at_the_lowest_place_eV": {"about": "The charged sheet bends the bands across this cell, which can narrow these by 1 eV or more, and in a squat cell its images can widen them. So they're neither the crystal's gap nor a lone defect's level.", "r²SCAN+rVV10": [4.11, 4.23, 4.37], "HSE06": [5.16, 5.3, 5.41], "with_the_walls_and_no_defect": {"r²SCAN+rVV10": 4.75, "HSE06": 5.88}}, "structure_in_r²SCAN+rVV10": {"about": "The atoms within 3.9 Å of the defect at the lowest of the wall's places, in Å from it.", "atoms": ["H 0.000 0.000 0.000", "O 0.437 -0.516 -0.693", "O -1.176 1.250 1.153", "O 1.336 1.221 1.053", "O 0.694 -1.431 1.732", "O -1.102 1.498 -1.480", "O -1.849 -1.443 0.386", "Hf 0.059 -2.496 0.035", "Hf -2.556 0.314 -0.350", "Hf 2.609 0.344 -0.350", "Hf 0.068 0.305 2.646", "Hf 0.054 2.679 -0.014", "Hf 0.302 0.394 -2.701", "O 1.412 1.890 -1.478", "O 2.348 -0.523 -2.199", "O 3.149 -1.463 0.404", "O -2.708 -0.516 -2.222", "O -1.796 -0.665 3.076", "O -0.322 -1.409 -3.330", "O 1.413 -3.104 -1.453"]}, "run_times": ["r²SCAN+rVV10 relaxation of the unit cell in our DFT code, with starts or steps proposed by the learned potential PET-MAD, and its Berry phases (12 atoms): 73 s on 8 vCPUs (AMD EPYC).", "r²SCAN+rVV10 relaxations and elastic bands of a clean wall in our DFT code, with starts or steps proposed by the learned potential PET-MAD (96 atoms): 1,931 s on 8 vCPUs (AMD EPYC).", "r²SCAN+rVV10 single points in our DFT code, with a search for lower electronic states (96 atoms): 954 s on 8 vCPUs (AMD EPYC).", "r²SCAN+rVV10 relaxations and elastic bands of the clean wall in the defect's cell, in our DFT code, with starts or steps proposed by the learned potential PET-MAD (192 atoms): 2,864 s on 32 vCPUs (AMD EPYC).", "r²SCAN+rVV10 relaxations of the defect with the wall at one place, in our DFT code, with starts or steps proposed by the learned potential PET-MAD, 8 runs (193 atoms): 410 to 832 s each on 16 vCPUs (AMD EPYC, Intel Xeon).", "r²SCAN+rVV10 relaxations in our DFT code, where the defect's forms at the wall's places differed, from each other's: 9 s on 16 vCPUs (AMD EPYC).", "a search by the learned potential PET-MAD for forms of the defect with one anion moved far, and r²SCAN+rVV10 relaxations in our DFT code of any low ones, 8 runs (193 atoms): 104 to 465 s each on 16 vCPUs (AMD EPYC, Intel Xeon).", "r²SCAN+rVV10 elastic bands of one step of the wall, in our DFT code, with starts or steps proposed by the learned potential PET-MAD, 5 runs (193 atoms): 1,591 to 1,896 s each on 16 vCPUs (AMD EPYC).", "r²SCAN+rVV10 single points in our DFT code, with a search for lower electronic states, 2 runs (192 to 193 atoms): 1,357 to 3,551 s each on 16 vCPUs (AMD EPYC).", "r²SCAN relaxation of the unit cell in our DFT code, with starts or steps proposed by the learned potential PET-MAD, and its Berry phases (12 atoms): 61 s on 8 vCPUs (AMD EPYC).", "r²SCAN single points in our DFT code, with a search for lower electronic states, 2 runs (192 to 193 atoms): 1,471 to 4,386 s each on 16 vCPUs (AMD EPYC, Intel Xeon).", "PBEsol relaxation of the unit cell in our DFT code, with starts or steps proposed by the learned potential PET-MAD, and its Berry phases (12 atoms): 63 s on 8 vCPUs (AMD EPYC).", "PBEsol single points in our DFT code, with a search for lower electronic states, 2 runs (192 to 193 atoms): 311 to 938 s each on 16 vCPUs (AMD EPYC).", "LDA relaxation of the unit cell in our DFT code, with starts or steps proposed by the learned potential PET-MAD, and its Berry phases (12 atoms): 55 s on 8 vCPUs (AMD EPYC).", "LDA single points in our DFT code, with a search for lower electronic states, 2 runs (192 to 193 atoms): 309 to 925 s each on 16 vCPUs (AMD EPYC).", "HSE06 relaxation of the unit cell in our DFT code, with starts or steps proposed by the learned potential PET-MAD (12 atoms): 63 s on 8 vCPUs (AMD EPYC).", "HSE06 single points in our DFT code, with a search for lower electronic states, 2 runs (192 to 193 atoms): 183 to 322 s each on one H200."]}